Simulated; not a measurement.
{"series": "Interstitial Au at the dislocations of Si", "what_changes": "the dislocation", "about": "These values are gathered from the members' own records, and the series may have further members that aren't given here. A pair of members is compared in the methods that have both. The methods disagree on it if two put it in opposite orders, each by more than any stated margin, and it's otherwise too close to tell if one is within that margin. Signs are counted likewise. A percentage is null where the mean size is within the margin. Agreement between methods doesn't show that they're right.", "quantities": [{"quantity": "the binding energy at the best place found, with the Fermi level at mid-gap unless a note says otherwise, in eV (positive for attraction)", "methods_and_checks": ["Plane-wave PAW DFT, on periodic arrays of dislocations 1 to 4 nm apart. r²SCAN relaxed the structures, and the other methods are single points. This kind of calculation missed its small check against measurements. In Si, r²SCAN binds neutral O 44% and neutral B 90% more strongly than measured, and neutral Au 53% more weakly, though measurements average over sites. A weaker check of sites, mostly against images of nitride alloys, passed with 9 of 10: in eight cases in GaN, AlN and diamond (four from one experiment) r²SCAN puts the solute on the observed side of the core, as its size alone would, and in GaN it picks the dislocation that gathers more Al, but not the one that gathers more Mg. Binding energies in other hosts, and the charge levels, are unchecked."], "members": [{"member": "30° Shockley partial", "note": "Its charge is +1 at the core and +1 in the perfect crystal.", "r²SCAN": 1.47, "HSE06": 1.44, "dielectric-dependent r²SCAN hybrid": 1.42}, {"member": "90° Shockley partial (double period)", "note": "Its charge is +1 at the core and +1 in the perfect crystal.", "r²SCAN": 1.45, "HSE06": 1.45, "dielectric-dependent r²SCAN hybrid": 1.44}, {"member": "90° Shockley partial (single period)", "note": "Its charge is +1 at the core and +1 in the perfect crystal. Its record lists doubts.", "r²SCAN": 1.5, "HSE06": 1.49, "dielectric-dependent r²SCAN hybrid": 1.49}, {"member": "Frank partial of interstitial type", "note": "Its charge is +1 at the core and +1 in the perfect crystal.", "r²SCAN": 2.05, "HSE06": 1.98, "dielectric-dependent r²SCAN hybrid": 2.02}, {"member": "Frank partial of vacancy type", "note": "Its charge is 0 at the core and +1 in the perfect crystal.", "r²SCAN": 2.26, "HSE06": 2.13, "dielectric-dependent r²SCAN hybrid": 2.23}, {"member": "perfect 60° dislocation (glide set)", "note": "Its charge is +1 at the core and +1 in the perfect crystal. In r²SCAN the clean cell would itself take up charge at that Fermi level, so the neutral line isn't the true reference there.", "r²SCAN": 1.91, "HSE06": 1.88, "dielectric-dependent r²SCAN hybrid": 1.89}, {"member": "Lomer edge dislocation", "note": "Its charge is 0 at the core and +1 in the perfect crystal. Its record lists doubts.", "r²SCAN": 1.92, "HSE06": 1.83, "dielectric-dependent r²SCAN hybrid": 1.91}, {"member": "perfect screw dislocation (glide set)", "note": "Its charge is +1 at the core and +1 in the perfect crystal.", "r²SCAN": 2.15, "HSE06": 2.11, "dielectric-dependent r²SCAN hybrid": 2.13}], "agreement": {"margin": 0.03, "all methods": {"on_each_member's_sign": {"agree": 8, "disagree": 0}, "on_each_pair's_order": {"agree": 24, "disagree": 0, "too_close_to_tell": 4}}, "HSE06 against r²SCAN": {"on_each_member's_sign": {"agree": 8, "disagree": 0}, "on_each_pair's_order": {"agree": 24, "disagree": 0, "too_close_to_tell": 4}, "mean_difference": -0.05, "mean_absolute_difference_as_percent_of_the_mean_size": 2.7, "mean_absolute_difference_in_changes_between_members_as_percent_of_their_mean_size": 13.4}, "dielectric-dependent r²SCAN hybrid against r²SCAN": {"on_each_member's_sign": {"agree": 8, "disagree": 0}, "on_each_pair's_order": {"agree": 25, "disagree": 0, "too_close_to_tell": 3}, "mean_difference": -0.0225, "mean_absolute_difference_as_percent_of_the_mean_size": 1.2, "mean_absolute_difference_in_changes_between_members_as_percent_of_their_mean_size": 4.1}}}]}